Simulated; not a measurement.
{"formula": "ScMn2Si2", "space_group": "I4/mmm", "property": "magnetocrystalline anisotropy and orbital moments", "method": {"name": "r²SCAN with spin–orbit coupling, in the projected form, by second variation, summed by tetrahedra", "program": "dft", "known_error": "On 20 ferromagnetic metals in our tests, given their measured structures and orders, it had the measured easy direction for 16 and the anisotropy constant within a factor of two for 10, but another order can reverse its sign. r²SCAN has no unique form for spins that can tilt. On 60 random magnets with small cells, in the DFT code but with smearing, older PAW data and coarser k-meshes, the spin–orbit part in its multicollinear form, which we trust less, differed from the projected form's by a median of 21%, and had the other sign for 6. In the projected form, second variation came within 10% of self-consistent runs for 56 of the 58 of those that had both."}, "notes": ["The anisotropy is for 0 K, and includes the dipolar energy. We haven't tested the orbital moments against measurements.", "The remaining notes are on the crystal's structure and ground state.", "r²SCAN can give a metal moments that are too large, or that the real one lacks, and can choose the wrong order."], "values": {"anisotropy_constant_MJ_per_m3": 1.04, "anisotropy_energy_meV_per_magnetic_atom": 0.24, "easy_axis": "c", "direction_is_clear_of_the_k_point_error": true, "orbital_moments_μB": {"spins along c": {"Mn": 0.02}, "spins along a": {"Mn": 0.018}}}, "structure": {"cell": {"a": 3.761, "c": 10.376}, "sites": [["Sc", "2a", 0, 0, 0], ["Mn", "4d", 0, 0.5, 0.25], ["Si", "4e", 0, 0, 0.387]], "relaxed_in": "r²SCAN", "starting_structure": "a calculated one from the Open Quantum Materials Database"}, "ground_state": {"method": "r²SCAN", "program": "dft", "energy_above_hull_meV_per_atom": 0, "magnetic_order": "antiferromagnetic"}, "notes_on_the_results": {"notes": ["In the calculated order, spins are parallel out to 3.76 Å, and opposed in all of the Mn–Mn pairs at 5.19 Å and in none at 5.32 Å. The real crystal's pattern can be another.", "Spin–orbit coupling is added to the collinear state by second variation. In r²SCAN the spin moments within atomic spheres are Mn ±2.35, Si ±0.08 μB.", "The easy axis is c. Spins at right angles to it, along a, cost 0.237 meV per magnetic atom more, so K = 1.04 MJ/m³, to within about 0.01 from the k-points and how they are summed.", "In meV per magnetic atom, the energy along a less that along c is made of +0.346 from spin–orbit coupling in second variation with smearing, +0.001 from removing the smearing and −0.110 from the dipolar fields between the atoms (without a sample's shape). Half the change in each element's spin–orbit energy is Sc +0.009, Mn +0.331, Si +0.005. That splits what two elements cause together equally between them, and would add up to the first part if second order were exact.", "Orbital moments are means over a site's atoms, projected on orthogonalised (Löwdin) atomic orbitals, in second variation, and positive where parallel to the atom's spin.", "The dipolar part is summed over the spin density of the run without spin–orbit coupling. It leaves out each atom's field on itself, taking an atom to be all the points that lie nearest to it. With touching spheres as the atoms, it would be −0.107 meV per magnetic atom, in place of −0.110.", "In its projected form, r²SCAN sees the spin density only along the direction that is being tested, so a tilt of the spins away from that direction has no exchange field.", "The finest k-mesh has 2,304 points. The directions' energies are summed on it by tetrahedra, which have no smearing but converge more slowly with the k-mesh. The density, the spin and orbital moments and the elements' shares have a Gaussian smearing of 0.1 eV. The PAW data and the cutoff, of 528 eV, are the defaults of the DFT code."]}, "run_times": {"this_property": ["r²SCAN single point (10 atoms, 288 k-points, spin-polarised): 32 s on 4 vCPUs (Intel Xeon).", "NumPy and SciPy, dipolar sum over the spin density: 10 s on 4 vCPUs (Intel Xeon).", "r²SCAN single point with force-theorem magnetic anisotropy, continued from the converged state (10 atoms, 288 k-points, 2,304-point k-mesh for the non-self-consistent bands, spin-polarised): 3.9 min on 4 vCPUs (Intel Xeon).", "Together these used 18 vCPU-minutes."]}}